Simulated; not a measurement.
{"formula": "ZnMoN2", "space_group": "P6_3/mmc", "property": "electronic permittivity and Born charges", "method": {"name": "HSE06 perturbation theory, with the ions held, on the structure from r²SCAN", "program": "dft", "known_error": "In our tests of HSE06 on 19 crystals without moments, the electronic permittivity was typically 2% from the measured one, and at worst 35% too low."}, "notes": ["The indices and the reflectance, at normal incidence, hold well below the gap and above the vibrations, and the polarisability is by Clausius and Mossotti's relation. A single permittivity is a mean over directions, and the single index and the reflectance follow from the mean electronic permittivity. The principal indices are listed lowest first, and the birefringence is their spread.", "Tensors have x along a and y in the plane of a and b, and a Born tensor is that of the atom at its site's listed position, with a row for each direction of the field.", "The structure's stability wasn't tested in HSE06."], "caution": "Some of these results are doubtful; see the notes after them.", "structure": {"cell": {"a": 2.905, "c": 10.694}, "sites": [["Zn", "2a", 0, 0, 0], ["Mo", "2c", "1/3", "2/3", 0.25], ["N", "4f", "1/3", "2/3", 0.6294]], "relaxed_in": "r²SCAN", "starting_structure": "a calculated one from the Open Quantum Materials Database"}, "values": {"electronic_permittivity": 12.6, "refractive_index": 3.54, "principal_refractive_indices": [2.901, 3.826, 3.826], "birefringence": 0.924, "reflectance_below_the_gap": 0.313, "electronic_polarisability_Å3_per_formula_unit": 7.41, "electronic_permittivity_tensor": [[14.6, 0, 0], [0, 14.6, 0], [0, 0, 8.42]], "born_charges_e": [{"site": "Zn", "mean": 3.01, "tensor": [[2.63, 0, 0], [0, 2.63, 0], [0, 0, 3.78]]}, {"site": "Mo", "mean": 1.18, "tensor": [[1.39, 0, 0], [0, 1.39, 0], [0, 0, 0.76]]}, {"site": "N", "mean": -2.1, "tensor": [[-2.01, 0, 0], [0, -2.01, 0], [0, 0, -2.27]]}]}, "ground_state": {"method": "r²SCAN", "program": "dft", "energy_above_hull_meV_per_atom": 22, "magnetic_order": "none"}, "notes_on_the_results": {"notes": ["Where the gap without exact exchange is narrow or closed, as it is here, HSE06's electronic permittivity can be far off.", "The remaining notes are on the crystal's structure and ground state.", "Another structure of this formula, one from the Materials Project in space group P6_3mc, lies 15 meV per atom below the crystal.", "In r²SCAN, a gap as narrow as this crystal's is often half the real one, or less."]}, "run_times": {"this_property": ["HSE06 single point (8 atoms, 72 k-points): 7 s on 16 vCPUs (AMD EPYC).", "HSE06 DFPT permittivity and Born charges with their ground state (8 atoms, 72 k-points, 576-point k-mesh for the field's response in a reduced basis, 784-point k-mesh for the sum of the electric susceptibility, 32-point k-mesh for the exact exchange in that response): 7.2 min on 16 vCPUs (AMD EPYC).", "Together these used 2.0 vCPU-hours."]}}